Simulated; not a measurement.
{"formula": "Ni4PdCu7", "space_group": "P-1", "property": "relaxed structure and formation energy", "method": {"name": "r²SCAN", "program": "dft", "known_error": "On magnetic metals in our tests, it missed measured formation enthalpies by 0.08 eV per atom and volumes by 2% on average. Its competing phases and elements may have used any of our builds. Put on one zero, their energies agreed within 0.13 meV per atom in nine of ten, but about one magnetic run in fifty ended in another state."}, "notes": ["A learned potential took the relaxation's first steps, and DFT finished it. No distortion of lower symmetry was looked for, except any that an order of spins or orbitals brings, so the crystal may be unstable against one.", "The hull is built from a list of measured and predicted phases of these elements, in the same method. Most of those were relaxed by a learned potential and then loosely by DFT, which in a few left the potential's cell as it was.", "In our tests the cohesive energies of 22 transition metals missed by 0.4 eV per atom on average, and a compound carries its elements' errors in proportion.", "The states at the Fermi level are averaged over about 0.1 eV.", "A label such as Ni1 counts that element's sites, in the structure's order.", "The formation energy is relative to ferromagnetic fcc Ni, fcc Pd (ferromagnetic in r²SCAN, unlike the real metal; the moments lower that metal by about 10 meV per Pd atom) and fcc Cu.", "Our list of phases has no other structure of this formula, so none was compared."], "caution": "Some of these results are doubtful; see the notes after them.", "values": {"formation_energy_eV_per_atom": 0.03, "energy_above_hull_meV_per_atom": 64, "cohesive_energy_eV_per_atom": 4.13, "band_gap_eV": 0.0, "states_at_fermi_level_per_eV_per_atom": 0.69, "unenhanced_sommerfeld_coefficient_mJ_per_K2_per_mol_of_atoms": 1.62, "density_g_per_cm3": 9.54, "volume_Å3_per_atom": 11.41, "magnetic_order": "antiferromagnetic", "kind_of_order_is_decided_in_this_method": false, "net_moment_μB_per_formula_unit": 0.0, "dimensions_of_bonding": 3, "is_polar": false, "nearest_neighbours_Å": {"Cu–Cu": 2.45, "Ni–Cu": 2.46, "Pd–Cu": 2.54}, "neighbours": {"Ni1": "8 Cu at 2.46 to 2.60 Å, 3 Ni (2 at 2.49 and 1 at 2.50 Å) and 1 Pd at 2.57 Å [cuboctahedron]", "Ni2": "9 Cu at 2.48 to 2.56 Å and 3 Ni (1 at 2.49 and 2 at 2.50 Å) [cuboctahedron]", "Pd": "10 Cu at 2.54 to 2.57 Å and 2 Ni at 2.57 Å [cuboctahedron]", "Cu1": "6 Cu (2 at 2.49, 2 at 2.50 and 2 at 2.54 Å), 4 Ni at 2.54 Å and 2 Pd at 2.54 Å [cuboctahedron]", "Cu2 and Cu3": "5 Cu at 2.45 to 2.57 Å, 6 Ni at 2.46 to 2.60 Å and 1 Pd at 2.56 to 2.57 Å [cuboctahedron]", "Cu4": "7 Cu at 2.45 to 2.64 Å, 3 Ni (1 at 2.51, 1 at 2.53 and 1 at 2.54 Å) and 2 Pd at 2.54 and 2.55 Å [cuboctahedron]"}, "lowest_mixture_of_other_formulas": [{"formula": "PdCu3", "space_group": "P4/mmm", "share_of_atoms": 0.333, "formation_energy_eV_per_atom": -0.102, "structure_is_from": "the Materials Project"}, {"formula": "Cu", "share_of_atoms": 0.333}, {"formula": "Ni", "share_of_atoms": 0.333}], "energy_above_that_mixture_meV_per_atom": 64}, "structure": {"cell": {"a": 4.348, "b": 5.089, "c": 6.657, "alpha": 100.95, "beta": 108.47, "gamma": 89.94}, "sites": [["Ni", "2i", 0.0005, 0.1714, 0.6606], ["Ni", "2i", 0.497, 0.5871, 0.3363], ["Pd", "1a", 0, 0, 0], ["Cu", "1c", 0, 0.5, 0], ["Cu", "2i", 0.0023, 0.3385, 0.3382], ["Cu", "2i", 0.4913, 0.9156, 0.6618], ["Cu", "2i", 0.4975, 0.2587, 0.9988]], "relaxed_in": "r²SCAN", "before_relaxation": {"source": "a calculated one from the Alexandria database", "space_group": "P-1", "cell": {"a": 4.398, "b": 5.164, "c": 6.74, "alpha": 101.25, "beta": 108.24, "gamma": 90.07}, "sites": [["Ni", "2i", 0.0013, 0.1709, 0.6612], ["Ni", "2i", 0.4974, 0.5864, 0.3356], ["Pd", "1a", 0, 0, 0], ["Cu", "1c", 0, 0.5, 0], ["Cu", "2i", 0.0031, 0.3386, 0.3387], ["Cu", "2i", 0.4912, 0.9157, 0.6615], ["Cu", "2i", 0.4976, 0.2584, 0.9988]]}}, "notes_on_the_results": {"notes": ["The magnetic order is undecided, since the lowest states are too close to rank with confidence. DFT often gives a metal weak moments that the real one lacks, so this one's may not be real."]}, "run_times": {"relaxation_and_ground_state": ["The learned potential PET-OMat, first guess at the structure, which DFT may not use (12 atoms): 11 s on 4 vCPUs (AMD EPYC).", "r²SCAN single point (12 atoms, 72 k-points, spin-polarised): 68 s on 4 vCPUs (Intel Xeon).", "r²SCAN single point, 38 runs: from 12 s (12 atoms, 240 k-points, spin-polarised, light settings) to 4.3 min (24 atoms, 384 k-points, spin-polarised) on 16 vCPUs, summing to 57 min.", "r²SCAN relaxation, 4 runs (12 atoms): from 28 s (280 k-points, 5 steps) to 93 s (700 k-points, spin-polarised, 4 steps) on 16 vCPUs (Intel Xeon), summing to 4.6 min.", "r²SCAN single point, 6 runs (spin-polarised, light settings): from 88 s (12 atoms, 240 k-points) to 14 min (24 atoms, 120 k-points) on 16 vCPUs, summing to 47 min.", "r²SCAN single point (24 atoms, 120 k-points, spin-polarised, light settings): 13 min on 32 vCPUs (Intel Xeon).", "r²SCAN single point with band energies, 2 runs (24 atoms, 384 k-points, bands at 202 k-points, spin-polarised): 5.2 to 6.3 min each on 16 vCPUs (Intel Xeon).", "Together these used 39 vCPU-hours."]}}